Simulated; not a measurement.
{"step": "cyclo[CCHCHCHCHCH]* → cyclo[CCCHCHCHCH]* + H*", "face": "β-Mo₂N(001)", "about": "Part of a network of reactions for the thermal atomic layer deposition of Mo2N on itself. The slab was cut from the crystal at rev-vdW-DF2's lattice (a = 4.244, c = 7.987 Å), and is 10.3 Å thick, with its lowest 67% of atoms held and Mo and N outermost. In rev-vdW-DF2 it had the lowest surface energy of 12 endings with the film's own formula, of 8 low-index faces that aren't polar, each in its smallest cell. In rev-vdW-DF2's tests of this slab with Cl, CO and an adatom, a finer k-mesh than the energies' moved an energy of adsorption by up to 0.03 eV (1.3%), a wider cell (where the site was the same) by 0.01 eV (0.4%), and more held layers by 0.01 eV (0.6%), where the percentages are of those energies' mean size. In rev-vdW-DF2 3.5% of the bulk crystal's phonon modes are imaginary, down to 125i cm⁻¹, so it may distort, though this slab didn't. By that functional's static energies this ending would take up more N wherever the film is stable, so a lone fragment here binds to a face that would probably be partly covered. Vibrations are taken on a rigid slab, so by the reduced mass the stretch of a bond to one of its N, other than H's, can be a quarter or more too low. The film is taken to be this form of the crystal, though it may grow in another, or be amorphous.", "method": "Plane-wave PAW DFT in our DFT code. rev-vdW-DF2 made the structures and vibrations, from starts that learned potentials proposed, and r²SCAN+rVV10, optB88-vdW and RPBE are single points on those structures. optB88-vdW is close kin to rev-vdW-DF2, so their agreement shows little, and RPBE has no dispersion, so it binds large fragments too weakly. A star marks what is adsorbed. Each fragment is alone in its cell on a clean face, where a film that grows is crowded and rough. Energies are electronic, with no zero-point energy unless they say so. The slab is Mo72N36, with its lowest 72 atoms held, in a cell of 1.08 nm² by 27.5 Å, with a dipole correction. Its k-mesh is 2×2 shifted for structures and 3×3 shifted for energies, which are extrapolated from a Gaussian smearing of 0.2 eV. Each energy had a search for lower electronic states. rev-vdW-DF2's also tested for a magnet, and the other methods have spin only where it found one. Wavenumbers are with the slab held still, so by the reduced mass the stretch of a bond to one of its atoms is too low, by up to about half where that atom is much the lighter. Reactants and products are each at their lowest found, and apart, from runs that aren't among those timed here. Atoms count as bonded within 1.22 times the sum of their covalent radii plus 0.1 Å, and hollows of different stacking aren't told apart.", "search": "The learned potential PET-MAD began 18 scans and 40 guesses with the bonds half made, and refined the lowest, which it also tried at 24 other places. Another learned potential climbed from 32 copies of the lowest tops. DFT tried 1 of the lowest paths, and a lower one may exist. Moves between sites and conformers are taken to be faster than the step. One calculator jumped between all these structures, which is the likely cause of any warning on its trajectory's energy.", "known_errors": ["Against 15 barriers of small molecules on Ru, Rh, Ir and NiAl, derived from measurements (three are those of functionals that match molecular beams, one of them RPBE), the mean absolute error was 0.41 eV (46% of the mean size) in rev-vdW-DF2, 0.50 (55%) in r²SCAN+rVV10, 0.35 (39%) in optB88-vdW and 0.16 (18%) in RPBE. On average rev-vdW-DF2 put the 7 from the gas 0.56 eV (77%) too low, the 5 splittings on the surface 0.29 eV (31%) too low and the 3 recombinations 0.28 eV (22%) too high. In rev-vdW-DF2, 29 differences between them of over 0.2 eV (0.87 on average) were 58% off, and 86% had the right sign. So rev-vdW-DF2 missed our pass mark (0.2 eV and 25%, with differences under 50% off and 85% right in sign). RPBE met it. Trends between faces are barely tested. No measured case had a halogen, a precursor or a large ligand, or was on Mo or a silicide.", "A random 162 steps were searched again on PET-MAD alone, about three times as hard and from another seed. In rev-vdW-DF2 its top was over 0.1 eV lower (about 14% of a typical barrier) in 24, and that much higher in 11. Only 10 of the lower ones were converged saddles that lead to the products, and those were at most 0.5 eV lower.", "As a test of the program alone, VASP made r²SCAN+rVV10 single points on the same structures for 1099 steps of smaller fragments without spin. Its barriers differed from our DFT code's by a mean 0.004 eV (0.6% of their mean size), and by at most 0.03."], "outcome": "The top is a saddle that was converged on DFT's forces, with a negative curvature along its mode. DFT relaxations from its two sides gave the structures before and after it. Those could stop at 0.05 eV/Å, so either may be a shelf and no true minimum.", "top_above_the_reactants_eV": {"rev-vdW-DF2": 0.42, "r²SCAN+rVV10": 0.45, "optB88-vdW": 0.43, "RPBE": 0.42, "range": "0.03 eV, 7% of their mean size (0.03 eV without RPBE)"}, "reaction_energy_eV": {"rev-vdW-DF2": -0.09, "r²SCAN+rVV10": -0.04, "optB88-vdW": -0.05, "RPBE": -0.06, "range": "0.05 eV, of values near zero (0.05 eV without RPBE)", "signs": "agree"}, "rates": {"about": "By transition-state theory, at kT/h over the highest in free energy of the top and the two sides, with no tunnelling, diffusion or count of equivalent paths. Where two fragments meet, a constant is per site, and is to be multiplied by both coverages. The adsorbate's atoms vibrate harmonically on a rigid slab, with imaginary modes and those under 50 cm⁻¹ raised to that, which understates the entropy of what is loosely bound.", "°C": [200, 300, 400], "forward": {"rev-vdW-DF2_zero_point_change_to_the_top_eV": -0.12, "rev-vdW-DF2_prefactor_over_the_top_at_300_°C_per_s": "1.2e+13", "log10_rate_constant_per_s": {"rev-vdW-DF2": [9.8, 10.5, 10.9], "r²SCAN+rVV10": [9.4, 10.1, 10.6], "optB88-vdW": [9.7, 10.3, 10.8], "RPBE": [9.8, 10.4, 10.9], "range": [0.4, 0.4, 0.3], "range_without_RPBE": [0.4, 0.4, 0.3]}}, "backward": {"rev-vdW-DF2_zero_point_change_to_the_top_eV": 0.03, "rev-vdW-DF2_prefactor_over_the_top_at_300_°C_per_s": "6.8e+12", "log10_rate_constant_per_s": {"rev-vdW-DF2": [7.1, 8.1, 8.8], "r²SCAN+rVV10": [7.2, 8.2, 8.9], "optB88-vdW": [7.4, 8.3, 9.0], "RPBE": [7.4, 8.4, 9.0], "range": [0.3, 0.3, 0.2], "range_without_RPBE": [0.3, 0.2, 0.2]}}}, "in_rev-vdW-DF2": {"apart": {"cyclo[CCHCHCHCHCH]*": "C to 2 Mo (×2); H to 1 Mo; C to 1 Mo (×2)", "cyclo[CCCHCHCHCH]*": "C to 2 Mo (×2); C to 1 Mo (×2)", "H*": "H to 4 Mo"}, "along_the_path": {"before": {"eV_against_the_top_on_the_structures_mesh": -0.41, "parting_C2–H3_Å": 1.16, "bonded": "C to 2 Mo (×2); H to 1 Mo; C to 1 Mo (×2)"}, "top": {"eV_against_the_top_on_the_structures_mesh": 0.0, "parting_C2–H3_Å": 1.72, "bonded": "C to 2 Mo (×2); H to 1 Mo; C to 1 Mo (×2)"}, "after": {"eV_against_the_top_on_the_structures_mesh": -0.5, "parting_C2–H3_Å": 3.79, "bonded": "C to 2 Mo (×2); H to 4 Mo; C to 1 Mo (×2)"}}, "at_the_top": {"bonds_to_the_slab_Å": {"C1–Mo(s)": [2.15, 2.35], "C2–Mo(s)": [2.22, 2.27], "H3–Mo(s)": [1.75], "C4–Mo(s)": [2.42], "C10–Mo(s)": [2.45]}, "own_bonds_Å": {"C1–C2": 1.44, "C2–C4": 1.43, "C4–C6": 1.43, "C6–C8": 1.37, "C1–C10": 1.43, "C8–C10": 1.43}, "bader_charge_e": -1.14, "bader_charges_e": {"C1": -0.4, "C2": -0.33, "C4": -0.15, "C6": -0.02, "C8": -0.02, "C10": -0.14}, "work_function_eV": {"clean": 4.15, "with_it": 4.12}, "d_band_centre_of_the_bonded_atoms_when_clean_eV": -0.3, "largest_move_of_a_slab_atom_Å": 0.17, "wavenumbers_cm-1": "652i 117 137 226 236 262 310 433 487 594 607 663 688 704 799 813 926 929 972 1011 1034 1144 1157 1286 1326 1355 1432 1513 1718 3051 3054 3071 3087", "structure_Å": "C1 0.00 0.00 1.33; C2 -1.44 0.05 1.32; H3 -2.32 -1.43 1.50; C4 -2.13 0.99 2.13; H5 -3.21 0.88 2.31; C6 -1.39 1.90 2.96; H7 -1.93 2.59 3.60; C8 -0.01 1.89 2.94; H9 0.55 2.58 3.57; C10 0.70 0.97 2.11; H11 1.78 0.86 2.28; Mo(s) 0.77 1.54 -0.27; Mo(s) 0.73 -1.31 -0.21; Mo(s) -2.21 -1.33 -0.24; Mo(s) -2.14 1.56 -0.22"}}, "run_times": ["a search for a fragment's poses with the learned potential PET-MAD (119 atoms): 1,229 s on 16 vCPUs (Intel Xeon).", "a search for a step's saddles with the learned potential PET-MAD (119 atoms): 650 s on 16 vCPUs (AMD EPYC).", "rev-vdW-DF2 search for a saddle and its ends in our DFT code, with the learned potential PET-MAD choosing the steps (119 atoms): 789 s on 16 vCPUs (AMD EPYC).", "rev-vdW-DF2 relaxation of a slab in our DFT code (108 atoms): 56 s on 16 vCPUs (AMD EPYC).", "rev-vdW-DF2 single point on a slab in our DFT code, with a search for lower electronic states, 3 runs (108 to 119 atoms): 31 to 1,487 s each on 16 vCPUs (AMD EPYC, Intel Xeon).", "r²SCAN+rVV10 single point on a slab in our DFT code, with a search for lower electronic states, 2 runs (108 to 119 atoms): 227 to 404 s each on 16 vCPUs (AMD EPYC, Intel Xeon).", "optB88-vdW single point on a slab in our DFT code, with a search for lower electronic states, 2 runs (108 to 119 atoms): 95 to 204 s each on 16 vCPUs (Intel Xeon).", "RPBE single point on a slab in our DFT code, with a search for lower electronic states, 2 runs (108 to 119 atoms): 122 to 199 s each on 16 vCPUs (Intel Xeon).", "searches for saddles and their ends with a learned potential, and not DFT (119 atoms): 30 s on one shared H100.", "rev-vdW-DF2 force constants of an adsorbate by finite differences in our DFT code, 2 runs (119 atoms): 1,366 to 2,231 s each on 16 vCPUs (Intel Xeon)."]}